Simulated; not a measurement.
{"formula": "Ti6GaAl", "space_group": "P-6m2", "property": "electric field gradients and quadrupole couplings", "method": {"name": "r²SCAN", "program": "dft", "known_error": "In our tests on 74 crystals, none a known magnet or with a U, 83 quadrupole couplings lay typically 10% from the measured ones, but small ones can be far off, and in four salts with nearly degenerate d orbitals Fe's Mössbauer splittings were mostly 1.6 to 3 times too large."}, "notes": ["The gradients are for atoms at rest. Vzz is the tensor's principal value of largest size. A coupling is the size of eQVzz/h, for the isotope's tabulated quadrupole moment Q (Stone, IAEA, INDC(NDS)-0833, 2021). A site's number counts its element's sites in the structure's order.", "The gradients are those of the magnetic state, whose order, uneven filling of the orbitals or slight distortion can give a site a gradient or an asymmetry that the structure's symmetry forbids. Where it makes a site's atoms differ, the largest is given. An NQR line leaves out the hyperfine field of that order, which would split it."], "caution": "Some of these results are doubtful; see the notes after them.", "structure": {"cell": {"a": 5.717, "c": 4.636}, "sites": [["Ti", "3j", 0.4966, 0.5034, 0], ["Ti", "3k", 0.8372, 0.1628, 0.5], ["Ga", "1a", 0, 0, 0], ["Al", "1d", "1/3", "2/3", 0.5]], "relaxed_in": "r²SCAN", "starting_structure": "a calculated one from the Open Quantum Materials Database"}, "values": {"sites": {"Ti1": {"Vzz_1e21_V_per_m2": -2.32, "asymmetry": 0.44, "isotope": "49Ti", "quadrupole_coupling_size_MHz": 13.9, "highest_NQR_line_MHz": 2.92}, "Ti2": {"Vzz_1e21_V_per_m2": -1.95, "asymmetry": 0.24, "isotope": "49Ti", "quadrupole_coupling_size_MHz": 11.6, "highest_NQR_line_MHz": 2.48}, "Ga": {"Vzz_1e21_V_per_m2": 0.2, "asymmetry": 0.0, "isotope": "69Ga", "quadrupole_coupling_size_MHz": 0.835, "highest_NQR_line_MHz": 0.417}, "Al": {"Vzz_1e21_V_per_m2": 0.05, "asymmetry": 0.0, "Vzz_axis": "along c", "isotope": "27Al", "quadrupole_coupling_size_MHz": 0.177, "highest_NQR_line_MHz": 0.053}}}, "ground_state": {"method": "r²SCAN", "program": "dft", "energy_above_hull_meV_per_atom": 0, "magnetic_order": "ferrimagnetic", "kind_of_order_is_decided_in_this_method": false}, "notes_on_the_results": {"notes": ["By Löwdin's projections, Al's p orbital along the axis of Vzz holds 0.94 electrons, and the two across it 0.93 each on average. These counts move charge from anions to cations, so they compare only between sites with like neighbours, and to about 0.03 electron. In our tests an imbalance of under 0.2 electron followed the gradient poorly.", "At Ti1, Ti2 and Ga, a coarser mesh of k-points may change the gradient by up to a quarter, or by 0.04 × 10²¹ V/m² where it is small.", "The remaining notes are on the crystal's structure and ground state.", "DFT often gives a metal weak moments that the real one lacks, so this one's may not be real."]}, "run_times": {"this_property": ["r²SCAN single point with electric field gradients, 2 runs (8 atoms, spin-polarised): 36 s (1,694 k-points) and 75 s (3,528 k-points) on 16 vCPUs (AMD EPYC).", "r²SCAN single point (8 atoms, 891 k-points, spin-polarised): 93 s on 4 vCPUs (AMD EPYC).", "Together these used 36 vCPU-minutes."]}}